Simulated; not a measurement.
{"formula": "Ni5RuRh6", "space_group": "Cmmm", "property": "magnetocrystalline anisotropy and orbital moments", "method": {"name": "r²SCAN with spin–orbit coupling, in the projected form, by second variation, summed by tetrahedra, without the spins' canting", "program": "dft", "known_error": "On 20 ferromagnetic metals in our tests, given their measured structures and orders, it had the measured easy direction for 16 and the anisotropy constant within a factor of two for 10, but another order can reverse its sign. r²SCAN has no unique form for spins that can tilt. On 60 random magnets with small cells, in the DFT code but with smearing, older PAW data and coarser k-meshes, the spin–orbit part in its multicollinear form, which we trust less, differed from the projected form's by a median of 21%, and had the other sign for 6."}, "notes": ["The anisotropy field is 2K/M, the magnetic hardness is √(K/μ₀M²), and the bound on the energy product is for a coercivity as large as that field.", "The anisotropy is for 0 K, and includes the dipolar energy. We haven't tested the orbital moments against measurements.", "An element's sites are numbered as they come in the structure.", "The remaining notes are on the crystal's structure and ground state.", "r²SCAN can give a metal moments that are too large, or that the real one lacks, and can choose the wrong order."], "values": {"anisotropy_constant_MJ_per_m3": 0.94, "anisotropy_energy_meV_per_magnetic_atom": 0.074, "easy_axis": "c", "hard_axis": "a", "direction_is_clear_of_the_k_point_error": true, "anisotropy_field_T": 3.7, "magnetic_hardness_parameter": 1.73, "bound_on_the_energy_product_kJ_per_m3": 79, "spin_magnetisation_T": 0.63, "orbital_moments_μB": {"spins along c": {"Ni1": 0.07, "Ni2": 0.066, "Ni3": 0.046, "Ru": 0.002, "Rh1": 0.039, "Rh2": 0.042}, "spins along b": {"Ni1": 0.057, "Ni2": 0.056, "Ni3": 0.045, "Ru": 0.028, "Rh1": 0.041, "Rh2": 0.041}}}, "structure": {"cell": {"a": 3.724, "b": 11.171, "c": 7.27}, "sites": [["Ni", "2a", 0, 0, 0], ["Ni", "4i", 0, 0.3352, 0], ["Ni", "4j", 0, 0.3328, 0.5], ["Ru", "2d", 0, 0, 0.5], ["Rh", "4l", 0, 0.5, 0.2485], ["Rh", "8n", 0, 0.168, 0.2486]], "relaxed_in": "r²SCAN", "starting_structure": "a calculated one from the Alexandria database"}, "ground_state": {"method": "r²SCAN", "program": "dft", "energy_above_hull_meV_per_atom": 50, "magnetic_order": "ferromagnetic"}, "notes_on_the_results": {"notes": ["Spin–orbit coupling is added to the collinear state by second variation. In r²SCAN the spin moments within atomic spheres are Ni1 0.93, Ni2 0.92, Ni3 0.86, Ru 0.66, Rh1 0.56, Rh2 0.59 μB. The magnetic atoms are taken to be those of Ni1, Ni2, Ni3, Ru, Rh1 and Rh2.", "The easiest direction is c. Spins along b cost 0.074 meV per magnetic atom more, and along a, the hardest, 0.088. The barrier between the first two is K = 0.94 MJ/m³, to within about 0.04 from the k-points and how they are summed.", "In meV per magnetic atom, the energy along b less that along c is made of +0.078 from spin–orbit coupling in second variation with smearing, −0.004 from removing the smearing and +0.000 from the dipolar fields between the atoms (without a sample's shape). Half the change in each element's spin–orbit energy is Ni −0.046, Ru +0.016, Rh +0.106. That splits what two elements cause together equally between them, and would add up to the first part if second order were exact.", "Orbital moments are means over a site's atoms, projected on orthogonalised (Löwdin) atomic orbitals, in second variation, and positive where parallel to the atom's spin.", "The dipolar part is summed over the spin density of the run without spin–orbit coupling. It leaves out each atom's field on itself, taking an atom to be all the points that lie nearest to it.", "In its projected form, r²SCAN sees the spin density only along the direction that is being tested, so a tilt of the spins away from that direction has no exchange field. Symmetry lets the spins cant when they lie along some of these directions. The projected form leaves out the energy of that canting, which can exceed the whole anisotropy, and reverse its sign.", "The finest k-mesh has 8,100 points. The directions' energies are summed on it by tetrahedra, which have no smearing but converge more slowly with the k-mesh. The density, the spin and orbital moments and the elements' shares have a Gaussian smearing of 0.1 eV. The PAW data and the cutoff, of 528 eV, are the defaults of the DFT code."]}, "run_times": {"this_property": ["r²SCAN single point (12 atoms, 300 k-points, spin-polarised): 20 s on 8 vCPUs (Intel Xeon).", "NumPy and SciPy, dipolar sum over the spin density: 4 s on 8 vCPUs (Intel Xeon).", "r²SCAN single point with force-theorem magnetic anisotropy, continued from the converged state, 2 runs (12 atoms, 300 k-points, spin-polarised): 6.5 min (2,400-point k-mesh for the non-self-consistent bands) and 11 min (8,100-point k-mesh for the non-self-consistent bands) on 8 vCPUs (Intel Xeon).", "Together these used 2.4 vCPU-hours."]}}